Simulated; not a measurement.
{"formula": "Hf2CoB2", "space_group": "Cmmm", "property": "orbital make-up of the electronic states", "method": {"name": "r²SCAN, with Löwdin's projections of the states", "program": "our DFT code", "known_error": "In our tests on 61 crystals, our DFT code and VASP agreed within 0.05 eV on a centre and 1 point on a share nine times in ten, but another choice of orbitals often changes a share by 10 to 60% of itself, and typically moves a centre by 0.1 eV, or by 0.3 for an early metal's d and 0.7 for a metal's p."}, "notes": ["Our DFT code projects the states on free atoms' orbitals, made orthogonal by Löwdin's method, and our own script averages over energy, so counts and shares are approximate.", "A shell's centre is the mean energy of the middle 80% of its filled states, over all its element's atoms, and its marks are the means around their 10% and 90% points. Its count includes its share of the bonds, so a formally empty shell has one too.", "Energies are from the Fermi level, and states are counted down to −12 eV, or −17 for Hf 5d and B 2p. A shell may have gaps between its marks, so its centre is a mean and needn't be a level. Weight in a distant band can pull a mark far out, and the centre too.", "Densities of states are of both spins, and are converged to about 5%, except beside narrow peaks and in dips. Those at the Fermi level are averaged over about 0.1 eV, so beside a steep edge they take in its tail.", "The rest of the states lies in shells that aren't named, such as most elements' outer s, or in no orbital, as between the atoms. Most metals' empty p shells aren't projected on, so their neighbours' counts and shares take in part of that weight.", "These states are calculated without spin–orbit coupling, which would split Hf 5d.", "The remaining notes are on the crystal's structure and ground state.", "r²SCAN puts the magnetic metals Cr, Fe and Co too low in energy beside many of their compounds, so one that has been made can seem unstable, most of all where that element is among its competing phases.", "r²SCAN can give a metal moments that are too large, or that the real one lacks, and can choose the wrong order."], "caution": "The crystal's structure or ground state is in some doubt; see the notes after the results.", "structure": {"cell": {"a": 3.143, "b": 11.67, "c": 3.389}, "sites": [["Hf", "4i", 0, 0.1335, 0], ["Co", "2c", 0.5, 0, 0.5], ["B", "4j", 0, 0.2885, 0.5]], "relaxed_in": "r²SCAN", "starting_structure": "a calculated one from the Open Quantum Materials Database"}, "values": {"filled_shells": {"Hf 5d": {"electrons_per_atom": 3.0, "centre_eV": -2.67, "lower_mark_eV": -6.9, "upper_mark_eV": -0.5}, "Co 3d": {"electrons_per_atom": 7.7, "centre_eV": -2.24, "lower_mark_eV": -3.7, "upper_mark_eV": -1.1}, "B 2p": {"electrons_per_atom": 2.6, "centre_eV": -3.78, "lower_mark_eV": -8.0, "upper_mark_eV": -1.2}}, "states_at_the_fermi_level_per_eV_per_atom": 0.36, "mean_states_per_eV_per_atom_in_ranges_from_the_fermi_level": {"−1.5 to 0 eV": 0.62, "−0.3 to 0 eV": 0.42, "0 to 0.3 eV": 0.31, "0 to 1.5 eV": 0.3}, "shares_at_the_fermi_level_percent": {"Hf 5d": 59, "Co 3d": 18, "B 2p": 13, "the rest": 10}, "states_at_the_fermi_level_per_eV_per_atom_of_its_element": {"Hf 5d": 0.53, "Co 3d": 0.32, "B 2p": 0.12}}, "ground_state": {"method": "r²SCAN", "program": "our DFT code", "energy_above_hull_meV_per_atom": 57, "magnetic_order": "ferromagnetic", "kind_of_order_is_decided_in_this_method": false}, "notes_on_the_results": {"notes": ["Within 1.5 eV of the Fermi level the density of states, per eV and atom and averaged over about 0.1 eV, is highest (1.01) at −1.40 eV. Within 1.5 eV of the Fermi level it is lowest (0.23) at +0.95 eV.", "The remaining notes are on the crystal's structure and ground state.", "The magnetic order is undecided, since the lowest states are too close to rank with confidence."]}, "run_times": {"this_property": ["Our DFT code, r²SCAN single point with density of states (5 atoms, 1,584 k-points, 9,196-point k-mesh for the density of states, spin-polarised): 46 s on 16 vCPUs (Intel Xeon)."]}}